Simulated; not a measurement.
{"formula": "Pu4Sn3O4", "space_group": "I4/mmm", "property": "Bader charges", "method": {"name": "r²SCAN, with Bader's analysis of the density", "program": "our DFT code", "known_error": "In our tests on over 100 crystals, our DFT code's and VASP's mean charges of an element differed by 0.01 e in the median, and by about 0.3 e at most, in perchlorates, where our DFT code's match a calculation with all the electrons."}, "notes": ["Sites are numbered by element in the order of the structure's list, and are given only where an element's atoms differ by 0.05 e or more.", "A Bader charge is not an oxidation state: in a salt it's usually smaller, and in an alloy it also counts how the atoms share the space.", "Our own script averages the atoms' charges, and gives any maximum of the density on a bond between two like atoms of a non-metal or metalloid to those atoms.", "Electrons between the atoms, as in an electride, count as an atom's unless the density has a maximum there.", "The values leave out spin–orbit coupling.", "The remaining notes are on the crystal's structure and ground state.", "A partly filled 5f shell has several states in r²SCAN, and a calculation can end in one that is up to 0.1 eV per atom above the lowest, with another gap and another ranking of the magnetic orders. In our tests, r²SCAN's volumes for metals with moments on plutonium ran from 6% too small to 10% too large.", "The ground state's moments on plutonium are the spins alone, without the orbital moments that spin–orbit coupling brings. The real moments on plutonium, and their order, may be quite different, and in many such metals they vanish.", "DFT can miss strong correlation in the 5f bands of plutonium, so the real states at the Fermi level may be quite different.", "Without a U, r²SCAN can turn an insulating oxide or halide with moments into a metal.", "r²SCAN can give a metal moments that are too large, or that the real one lacks, and can choose the wrong order."], "caution": "The crystal's structure or ground state is in some doubt; see the notes after the results.", "values": {"mean_charges_e": {"Pu": 1.86, "Sn": -0.72, "O": -1.31}, "charges_of_unlike_sites_e": {"Sn1": -1.15, "Sn2": -0.51}, "mean_basin_volumes_Å3": {"Pu": 20.2, "Sn": 33.1, "O": 12.1}}, "structure": {"cell": {"a": 3.948, "c": 29.309}, "sites": [["Pu", "4e", 0, 0, 0.1537], ["Pu", "4e", 0, 0, 0.4282], ["Sn", "2a", 0, 0, 0], ["Sn", "4e", 0, 0, 0.2705], ["O", "8g", 0, 0.5, 0.1141]], "relaxed_in": "r²SCAN", "starting_structure": "a guess, made by putting other elements into another crystal's structure, and relaxing or resizing it with learned potentials"}, "ground_state": {"method": "r²SCAN", "program": "our DFT code", "energy_above_hull_meV_per_atom": 0, "magnetic_order": "antiferromagnetic"}, "notes_on_the_results": {"notes": ["The remaining notes are on the crystal's structure and ground state.", "A distortion to a lower symmetry shifts atoms by up to 0.03 Å, which is averaged out in the structure that is given.", "Spin–orbit coupling takes the ground state's density of states at the Fermi level from 0.84 to 0.63 per eV per atom. So large a change may come from a sharp peak, and is then unreliable."]}, "run_times": {"this_property": ["Our DFT code, r²SCAN single point with Bader charges (22 atoms, 225 k-points, spin-polarised): 6.3 min on 16 vCPUs (AMD EPYC)."]}}